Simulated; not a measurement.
{"formula": "KAc2NpO6(O2)", "space_group": "P2/m", "property": "spin–orbit splittings at the band edges", "method": {"name": "r²SCAN with spin–orbit coupling", "program": "dft", "known_error": "In our tests on 11 semiconductors with no atom heavier than tellurium, r²SCAN's split-off energies were typically 5% under the measured ones (in Carrier and Wei, arXiv:cond-mat/0403409), while its gaps are usually too narrow, and its spin splittings have had only one test against measurement (Sakano et al., arXiv:1205.3005)."}, "notes": ["The bands, and so the gap, were made self-consistent with spin–orbit coupling, with no atom moved.", "The crystal has an inversion, which with time reversal keeps every level twofold, so no band's spins are split.", "Coordinates of k are in the reciprocal axes of the conventional cell.", "The remaining notes are on the crystal's structure and ground state.", "Where empty 5f levels set the gap, that in r²SCAN can be far narrower than a hybrid functional's, and we haven't tested it against measurement."], "structure": {"cell": {"a": 4.247, "b": 8.719, "c": 5.517, "beta": 97.31}, "sites": [["K", "1a", 0, 0, 0], ["Ac", "2l", 0.5, 0.2773, 0.5], ["Np", "1b", 0, 0.5, 0], ["O", "2m", 0.4712, 0, 0.6324], ["O", "2n", 0.4239, 0.5, 0.2162], ["O", "4o", 0.0511, 0.3186, 0.7717]], "relaxed_in": "r²SCAN", "starting_structure": "a calculated one from the Alexandria database"}, "values": {"r²SCAN_gap_without_the_coupling_eV": 0.85, "r²SCAN_gap_with_the_coupling_eV": 0.77, "valence_top_at": "zone-boundary point k = (0.5, 0, 0)", "conduction_bottom_at": "zone-boundary point k = (0.5, 0.5, −0.5)", "valence_spin_splitting_meV": 0, "valence_spin_splitting_coefficient_α_eV_Å": 0, "conduction_spin_splitting_meV": 0, "conduction_spin_splitting_coefficient_α_eV_Å": 0}, "ground_state": {"method": "r²SCAN", "program": "dft", "energy_above_hull_meV_per_atom": 92, "magnetic_order": "none"}, "notes_on_the_results": {"notes": ["Without the coupling, neither edge is a threefold level that lies clear of the other bands, so no split-off energy is given."]}, "run_times": {"this_property": ["r²SCAN+SOC single point with band energies (12 atoms, 84 k-points, with a search for the band edges over many further k-points): 3.8 min on 16 vCPUs (Intel Xeon)."]}}